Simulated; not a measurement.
{"material": "amorphous Ge₄₃Si₂₁S₃₆", "nominal_atomic_percent": {"Ge": 43.0, "S": 36.0, "Si": 21.0}, "how_its_cells_were_made": "A learned potential (a NEP) cooled 6 melts of about 100 atoms (starting temperature 1200 K) at 0.7 K/ps, under 0.3 GPa, and another, PET-MAD, annealed them. VASP, in r²SCAN+rVV10 without spin, then relaxed each glass's atoms and volume at 0 K. The melts were cooled under a load, which was chosen to bring six trial glasses near their measured densities. So fast a quench leaves more disorder than a real glass has, and the composition may really crystallise or unmix.", "cell": "Number 1 of 6. One cell's values scatter about the glass's.", "atoms_in_the_cell": {"Ge": 43, "S": 36, "Si": 21}, "structure": {"method": "A learned potential's quench, last relaxed in r²SCAN+rVV10 by our DFT code.", "cubic_cell_side_angstrom": 13.232, "positions_angstrom": {"Ge": [[2.39, 1.0, 0.51], [12.69, 4.71, 0.91], [2.35, 0.6, 11.24], [10.12, 1.14, 5.31], [5.54, 7.25, 8.61], [8.97, 6.13, 0.43], [7.86, 6.46, 8.23], [5.52, 11.54, 0.35], [11.08, 3.39, 7.74], [4.28, 1.91, 10.4], [1.59, 9.05, 7.95], [13.1, 2.2, 7.0], [12.6, 0.55, 5.36], [9.19, 3.79, 12.94], [7.3, 2.5, 3.07], [10.79, 2.63, 3.35], [11.67, 5.26, 6.05], [4.08, 9.29, 8.51], [1.71, 11.89, 9.58], [7.3, 0.04, 3.97], [3.06, 4.1, 9.76], [6.57, 1.48, 11.44], [12.61, 9.69, 0.5], [9.5, 3.97, 10.54], [1.53, 10.46, 5.92], [11.07, 2.77, 0.9], [5.38, 4.18, 0.11], [10.78, 10.41, 5.14], [7.74, 4.96, 4.12], [10.93, 6.14, 1.95], [13.13, 1.9, 3.41], [7.24, 2.55, 0.41], [2.87, 3.53, 0.28], [8.92, 2.38, 7.26], [10.29, 4.89, 4.02], [8.96, 12.2, 5.56], [12.91, 11.49, 4.64], [8.34, 1.99, 9.69], [7.64, 4.43, 6.68], [0.12, 11.5, 2.19], [0.76, 4.26, 5.97], [11.73, 8.36, 2.41], [12.97, 10.29, 9.64]], "S": [[8.52, 12.2, 2.37], [4.52, 4.59, 4.52], [1.22, 8.25, 0.56], [6.96, 8.74, 2.47], [3.86, 0.88, 5.31], [11.96, 12.11, 8.33], [4.27, 9.69, 0.18], [11.72, 0.72, 0.2], [5.03, 7.1, 6.38], [6.34, 4.98, 11.33], [9.79, 0.45, 10.58], [0.59, 1.96, 10.88], [0.04, 5.32, 12.01], [11.77, 9.2, 6.8], [8.81, 7.75, 6.64], [9.98, 8.96, 3.68], [5.64, 3.72, 7.57], [4.77, 0.6, 8.6], [8.98, 10.14, 0.04], [5.36, 5.88, 1.62], [9.63, 10.24, 10.0], [11.6, 3.64, 9.87], [6.68, 8.97, 10.77], [0.16, 7.8, 3.9], [9.74, 7.32, 11.89], [8.38, 12.49, 7.72], [3.79, 7.19, 11.67], [3.45, 7.99, 3.47], [5.02, 10.79, 4.49], [2.43, 11.09, 2.25], [3.59, 10.71, 10.35], [5.69, 10.76, 7.81], [5.01, 2.26, 2.45], [2.23, 12.21, 7.32], [1.38, 6.81, 8.47], [11.28, 6.99, 9.18]], "Si": [[1.65, 4.92, 1.98], [5.21, 11.96, 9.5], [4.91, 12.85, 3.87], [6.49, 12.31, 11.45], [4.38, 5.11, 6.57], [3.89, 12.76, 1.77], [9.45, 6.3, 10.05], [8.05, 10.55, 11.4], [1.64, 7.34, 2.43], [7.44, 10.6, 1.46], [3.08, 10.01, 4.07], [6.82, 7.26, 0.88], [5.51, 8.27, 12.43], [9.99, 12.16, 9.1], [1.48, 3.83, 11.54], [0.21, 0.56, 1.47], [4.66, 5.79, 10.3], [10.84, 7.32, 7.13], [1.56, 3.5, 3.82], [3.72, 2.65, 4.1], [2.3, 5.07, 7.63]]}}, "density": {"method": "The volume that VASP's r²SCAN+rVV10 gave after the learned potential's quench.", "known_error": "It was about 4% under the measured density in 32 chalcogenide glasses and films.", "g_per_cm3": 3.49}, "thermal_conductivity": {"method": "Calculated by the harmonic theory of Allen and Feldman, in r²SCAN+rVV10 without spin, by our plane-wave PAW DFT code. That relaxed the cell's atoms again at its volume, to 0.003 eV/Å, and found its force constants by perturbation theory, at 300 eV and Γ. They were interpolated to 4×4×4 wavevectors. The long-ranged forces of the Born charges are left out in this cell, where the filled and empty levels at that k-point, which may be a defect's, lie within 0.5 eV, and the levels there are smeared by 0.05 eV. A mode's diffusivity sums its couplings to the others by the heat flux, and we gave that sum's delta function a Gaussian's standard deviation of 0.66 meV, which is four spacings of the lower half of the modes. The modes have Bose–Einstein statistics, and the structure is frozen at every temperature. Anharmonicity, the long free paths of sound waves, any electrons' heat and a film's interfaces are left out.", "known_error": "It usually reads low, and it failed its check on changes. For about 35 chalcogenide glasses and films at room temperature, it gave a median of about 0.75 of the measured value, and 0.6 to 1.15 for eight in ten. Most bulk selenides read about 0.7, as did Ge₂Sb₂Te₅, the best-measured film, while one laboratory's films and two Te-rich glasses mostly read high. It followed the changes among bulk Ge–Ga–Se glasses, but among like tellurides it did worse than assuming none. Other temperatures are unchecked, and many such glasses soften or crystallise below 600 K.", "at_300_k_w_per_m_k": 0.305, "along_x_y_and_z_at_300_k_w_per_m_k": [0.287, 0.342, 0.285], "by_temperature_w_per_m_k": {"100 K": 0.247, "150 K": 0.278, "200 K": 0.293, "250 K": 0.3, "300 K": 0.305, "400 K": 0.31, "500 K": 0.312, "600 K": 0.313}}, "run_times": ["r²SCAN+rVV10 relaxation, perturbation theory and Allen–Feldman sums in our DFT code (100 atoms): 462 s on 16 vCPUs (AMD EPYC)."]}